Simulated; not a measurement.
{"formula": "Y3MgIr2PtZn2", "space_group": "Amm2", "property": "orbital make-up of the electronic states", "method": {"name": "r²SCAN, with Löwdin's projections of the states", "program": "our DFT code", "known_error": "In our tests on 61 crystals, our DFT code and VASP agreed within 0.05 eV on a centre and 1 point on a share nine times in ten, but another choice of orbitals often changes a share by 10 to 60% of itself, and typically moves a centre by 0.1 eV, or by 0.3 for an early metal's d and 0.7 for a metal's p."}, "notes": ["Our DFT code projects the states on free atoms' orbitals, made orthogonal by Löwdin's method, and our own script averages over energy, so counts and shares are approximate.", "A shell's centre is the mean energy of the middle 80% of its filled states, over all its element's atoms, and its marks are the means around their 10% and 90% points. Its count includes its share of the bonds, so a formally empty shell has one too.", "In our tests against measurement (in arXiv:1505.05245 and arXiv:2007.11150), r²SCAN put the d states of Zn and Cd 1.6 to 3.2 eV too high.", "Energies are from the Fermi level, and states are counted down to −12 eV, or −17 for Y 4d and Zn 3d. A shell may have gaps between its marks, so its centre is a mean and needn't be a level. Weight in a distant band can pull a mark far out, and the centre too.", "Densities of states are of both spins, and are converged to about 5%, except beside narrow peaks and in dips. Those at the Fermi level are averaged over about 0.1 eV, so beside a steep edge they take in its tail.", "The rest of the states lies in shells that aren't named, such as most elements' outer s, or in no orbital, as between the atoms. Most metals' empty p shells aren't projected on, so their neighbours' counts and shares take in part of that weight.", "The d shell of Y is wide enough to take in part of the neighbours' states, so its weight in the filled states and at the Fermi level can be too high.", "These states are calculated without spin–orbit coupling, which would split Ir 5d and Pt 5d."], "values": {"filled_shells": {"Y 4d": {"electrons_per_atom": 2.2, "centre_eV": -2.7, "lower_mark_eV": -5.0, "upper_mark_eV": -0.5}, "Ir 5d": {"electrons_per_atom": 8.3, "centre_eV": -2.45, "lower_mark_eV": -3.5, "upper_mark_eV": -1.4}, "Pt 5d": {"electrons_per_atom": 9.3, "centre_eV": -3.53, "lower_mark_eV": -4.8, "upper_mark_eV": -2.4}, "Zn 3d": {"electrons_per_atom": 10.0, "centre_eV": -7.28, "lower_mark_eV": -7.4, "upper_mark_eV": -7.1}}, "states_at_the_fermi_level_per_eV_per_atom": 0.59, "mean_states_per_eV_per_atom_in_ranges_from_the_fermi_level": {"−1.5 to 0 eV": 0.42, "−0.3 to 0 eV": 0.51, "0 to 0.3 eV": 0.53, "0 to 1.5 eV": 0.6}, "shares_at_the_fermi_level_percent": {"Y 4d": 43, "Ir 5d": 15, "Pt 5d": 3, "the rest": 39}, "states_at_the_fermi_level_per_eV_per_atom_of_its_element": {"Y 4d": 0.76, "Ir 5d": 0.39, "Pt 5d": 0.14, "Zn 3d": 0.01}}, "structure": {"cell": {"a": 3.921, "b": 12.486, "c": 7.193}, "sites": [["Y", "2a", 0, 0, 0], ["Y", "4d", 0, 0.2106, 0.3958], ["Mg", "2b", 0.5, 0, 0.358], ["Ir", "4e", 0.5, 0.1659, 0.1013], ["Pt", "2a", 0, 0, 0.6064], ["Zn", "4e", 0.5, 0.1278, 0.7213]], "relaxed_in": "r²SCAN", "starting_structure": "a calculated one from the Open Quantum Materials Database"}, "ground_state": {"method": "r²SCAN", "program": "our DFT code", "energy_above_hull_meV_per_atom": 8, "magnetic_order": "none"}, "notes_on_the_results": {"notes": ["Within 1.5 eV of the Fermi level the density of states, per eV and atom and averaged over about 0.1 eV, is highest (0.69) at +0.60 eV. Within 1.5 eV of the Fermi level it is lowest (0.23) at −0.55 eV."]}, "run_times": {"this_property": ["Our DFT code, r²SCAN single point with density of states (9 atoms, 324 k-points, 2,057-point k-mesh for the density of states): 43 s on 16 vCPUs (AMD EPYC)."]}}